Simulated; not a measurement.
{"series": "Responses to fields and strains: Al0.67Sc0.33N with 4 X on cation sites, in a cell of 48 formula units, as a film at -1% strain", "what_changes": "the element X", "about": "These values are gathered from the members' own records, and the series may have further members that aren't given here. A pair of members is compared in the methods that have both. The methods disagree on it if two put it in opposite orders, each by more than any stated margin, and it's otherwise too close to tell if one is within that margin. Signs are counted likewise. A percentage is null where the mean size is within the margin. Agreement between methods doesn't show that they're right.", "quantities": [{"quantity": "the wurtzite phase's static permittivity along c", "methods_and_checks": ["DFT, for one domain at 0 K, from structures that the learned potential PET-MAD proposed. Each functional has its own relaxations. Against measurements, the static permittivity of stress-free cells in r²SCAN+rVV10 had errors of −35 to +15% (9 values) in AlN and its alloys."], "members": [{"member": "B", "r²SCAN+rVV10": 15.9, "r²SCAN": 15.35, "PBEsol": 17.19, "LDA": 18.33}, {"member": "Y", "r²SCAN+rVV10": 13.26, "r²SCAN": 13.27, "PBEsol": 14.24, "LDA": 14.05}, {"member": "La", "r²SCAN+rVV10": 14.61, "r²SCAN": 14.62, "PBEsol": 15.63, "LDA": 15.47}, {"member": "Ga", "r²SCAN+rVV10": 12.32, "r²SCAN": 12.32, "PBEsol": 13.13, "LDA": 12.95}], "agreement": {"margin": 0.05, "all methods": {"on_each_member's_sign": {"agree": 4, "disagree": 0}, "on_each_pair's_order": {"agree": 6, "disagree": 0}}, "r²SCAN against r²SCAN+rVV10": {"on_each_member's_sign": {"agree": 4, "disagree": 0}, "on_each_pair's_order": {"agree": 6, "disagree": 0}, "mean_difference": -0.133, "mean_absolute_difference_as_percent_of_the_mean_size": 1.0, "mean_absolute_difference_in_changes_between_members_as_percent_of_their_mean_size": 14.0}, "PBEsol against r²SCAN+rVV10": {"on_each_member's_sign": {"agree": 4, "disagree": 0}, "on_each_pair's_order": {"agree": 6, "disagree": 0}, "mean_difference": 1.03, "mean_absolute_difference_as_percent_of_the_mean_size": 7.3, "mean_absolute_difference_in_changes_between_members_as_percent_of_their_mean_size": 12.2}, "LDA against r²SCAN+rVV10": {"on_each_member's_sign": {"agree": 4, "disagree": 0}, "on_each_pair's_order": {"agree": 6, "disagree": 0}, "mean_difference": 1.18, "mean_absolute_difference_as_percent_of_the_mean_size": 8.4, "mean_absolute_difference_in_changes_between_members_as_percent_of_their_mean_size": 45.2}}}, {"quantity": "the wurtzite phase's e33, in C/m²", "methods_and_checks": ["DFT, for one domain at 0 K, from structures that the learned potential PET-MAD proposed. Each functional has its own relaxations. Against measurements, the constants e of stress-free cells in r²SCAN+rVV10 had errors of −13 to +24% (14 values) in AlN and its alloys."], "members": [{"member": "B", "r²SCAN+rVV10": 1.77, "r²SCAN": 1.78, "PBEsol": 1.93, "LDA": 1.91}, {"member": "Y", "r²SCAN+rVV10": 2.28, "r²SCAN": 2.2, "PBEsol": 2.44, "LDA": 2.58}, {"member": "La", "r²SCAN+rVV10": 2.17, "r²SCAN": 2.09, "PBEsol": 2.3, "LDA": 2.43}, {"member": "Ga", "r²SCAN+rVV10": 2.09, "r²SCAN": 1.99, "PBEsol": 2.18, "LDA": 2.34}], "agreement": {"margin": 0.015, "all methods": {"on_each_member's_sign": {"agree": 4, "disagree": 0}, "on_each_pair's_order": {"agree": 6, "disagree": 0}}, "r²SCAN against r²SCAN+rVV10": {"on_each_member's_sign": {"agree": 4, "disagree": 0}, "on_each_pair's_order": {"agree": 6, "disagree": 0}, "mean_difference": -0.0625, "mean_absolute_difference_as_percent_of_the_mean_size": 3.2, "mean_absolute_difference_in_changes_between_members_as_percent_of_their_mean_size": 20.5}, "PBEsol against r²SCAN+rVV10": {"on_each_member's_sign": {"agree": 4, "disagree": 0}, "on_each_pair's_order": {"agree": 6, "disagree": 0}, "mean_difference": 0.135, "mean_absolute_difference_as_percent_of_the_mean_size": 6.5, "mean_absolute_difference_in_changes_between_members_as_percent_of_their_mean_size": 14.9}, "LDA against r²SCAN+rVV10": {"on_each_member's_sign": {"agree": 4, "disagree": 0}, "on_each_pair's_order": {"agree": 6, "disagree": 0}, "mean_difference": 0.238, "mean_absolute_difference_as_percent_of_the_mean_size": 11.4, "mean_absolute_difference_in_changes_between_members_as_percent_of_their_mean_size": 30.4}}}, {"quantity": "the wurtzite phase's d33 with its plane clamped, in pm/V", "methods_and_checks": ["DFT, for one domain at 0 K, from structures that the learned potential PET-MAD proposed. Each functional has its own relaxations. Against measurements, the constants d of stress-free cells in r²SCAN+rVV10 had errors of −22 to +28% (9 values) in AlN and its alloys."], "members": [{"member": "B", "r²SCAN+rVV10": 8.4, "r²SCAN": 8.32, "PBEsol": 10.29, "LDA": 10.04}, {"member": "Y", "r²SCAN+rVV10": 10.55, "r²SCAN": 10.09, "PBEsol": 12.63, "LDA": 12.96}, {"member": "La", "r²SCAN+rVV10": 9.5, "r²SCAN": 9.17, "PBEsol": 11.04, "LDA": 11.14}, {"member": "Ga", "r²SCAN+rVV10": 8.78, "r²SCAN": 8.25, "PBEsol": 10.04, "LDA": 10.62}], "agreement": {"margin": 0.05, "all methods": {"on_each_member's_sign": {"agree": 4, "disagree": 0}, "on_each_pair's_order": {"agree": 5, "disagree": 1}}, "r²SCAN against r²SCAN+rVV10": {"on_each_member's_sign": {"agree": 4, "disagree": 0}, "on_each_pair's_order": {"agree": 5, "disagree": 1}, "mean_difference": -0.35, "mean_absolute_difference_as_percent_of_the_mean_size": 3.8, "mean_absolute_difference_in_changes_between_members_as_percent_of_their_mean_size": 20.6}, "PBEsol against r²SCAN+rVV10": {"on_each_member's_sign": {"agree": 4, "disagree": 0}, "on_each_pair's_order": {"agree": 5, "disagree": 1}, "mean_difference": 1.69, "mean_absolute_difference_as_percent_of_the_mean_size": 18.2, "mean_absolute_difference_in_changes_between_members_as_percent_of_their_mean_size": 39.2}, "LDA against r²SCAN+rVV10": {"on_each_member's_sign": {"agree": 4, "disagree": 0}, "on_each_pair's_order": {"agree": 6, "disagree": 0}, "mean_difference": 1.88, "mean_absolute_difference_as_percent_of_the_mean_size": 20.2, "mean_absolute_difference_in_changes_between_members_as_percent_of_their_mean_size": 35.0}}}, {"quantity": "the wurtzite phase's thickness coupling kt², in %", "methods_and_checks": ["DFT, for one domain at 0 K, from structures that the learned potential PET-MAD proposed. Each functional has its own relaxations. Against measurements, the coupling of stress-free cells in r²SCAN+rVV10 had errors of −4 to +94% (7 values) in AlN and its alloys."], "members": [{"member": "B", "r²SCAN+rVV10": 9.6, "r²SCAN": 9.8, "PBEsol": 11.5, "LDA": 10.5}, {"member": "Y", "r²SCAN+rVV10": 17.0, "r²SCAN": 15.9, "PBEsol": 19.6, "LDA": 21.2}, {"member": "La", "r²SCAN+rVV10": 13.7, "r²SCAN": 12.9, "PBEsol": 15.5, "LDA": 16.5}, {"member": "Ga", "r²SCAN+rVV10": 14.4, "r²SCAN": 13.1, "PBEsol": 15.8, "LDA": 17.8}], "agreement": {"margin": 0.15, "all methods": {"on_each_member's_sign": {"agree": 4, "disagree": 0}, "on_each_pair's_order": {"agree": 6, "disagree": 0}}, "r²SCAN against r²SCAN+rVV10": {"on_each_member's_sign": {"agree": 4, "disagree": 0}, "on_each_pair's_order": {"agree": 6, "disagree": 0}, "mean_difference": -0.75, "mean_absolute_difference_as_percent_of_the_mean_size": 6.2, "mean_absolute_difference_in_changes_between_members_as_percent_of_their_mean_size": 21.0}, "PBEsol against r²SCAN+rVV10": {"on_each_member's_sign": {"agree": 4, "disagree": 0}, "on_each_pair's_order": {"agree": 6, "disagree": 0}, "mean_difference": 1.93, "mean_absolute_difference_as_percent_of_the_mean_size": 14.1, "mean_absolute_difference_in_changes_between_members_as_percent_of_their_mean_size": 16.2}, "LDA against r²SCAN+rVV10": {"on_each_member's_sign": {"agree": 4, "disagree": 0}, "on_each_pair's_order": {"agree": 6, "disagree": 0}, "mean_difference": 2.83, "mean_absolute_difference_as_percent_of_the_mean_size": 20.7, "mean_absolute_difference_in_changes_between_members_as_percent_of_their_mean_size": 45.9}}}, {"quantity": "the wurtzite phase's C33, in GPa", "methods_and_checks": ["DFT, for one domain at 0 K, from structures that the learned potential PET-MAD proposed. Each functional has its own relaxations. Against measurements, the stiffness of stress-free cells in r²SCAN+rVV10 had errors of −16 to +14% (19 values) in AlN and its alloys."], "members": [{"member": "B", "r²SCAN+rVV10": 211.0, "r²SCAN": 215.0, "PBEsol": 187.0, "LDA": 190.0}, {"member": "Y", "r²SCAN+rVV10": 216.0, "r²SCAN": 218.0, "PBEsol": 193.0, "LDA": 199.0}, {"member": "La", "r²SCAN+rVV10": 229.0, "r²SCAN": 228.0, "PBEsol": 209.0, "LDA": 218.0}, {"member": "Ga", "r²SCAN+rVV10": 238.0, "r²SCAN": 241.0, "PBEsol": 217.0, "LDA": 220.0}], "agreement": {"margin": 1.5, "all methods": {"on_each_member's_sign": {"agree": 4, "disagree": 0}, "on_each_pair's_order": {"agree": 6, "disagree": 0}}, "r²SCAN against r²SCAN+rVV10": {"on_each_member's_sign": {"agree": 4, "disagree": 0}, "on_each_pair's_order": {"agree": 6, "disagree": 0}, "mean_difference": 2.0, "mean_absolute_difference_as_percent_of_the_mean_size": 1.1, "mean_absolute_difference_in_changes_between_members_as_percent_of_their_mean_size": 17.0}, "PBEsol against r²SCAN+rVV10": {"on_each_member's_sign": {"agree": 4, "disagree": 0}, "on_each_pair's_order": {"agree": 6, "disagree": 0}, "mean_difference": -22.0, "mean_absolute_difference_as_percent_of_the_mean_size": 9.8, "mean_absolute_difference_in_changes_between_members_as_percent_of_their_mean_size": 14.9}, "LDA against r²SCAN+rVV10": {"on_each_member's_sign": {"agree": 4, "disagree": 0}, "on_each_pair's_order": {"agree": 6, "disagree": 0}, "mean_difference": -16.8, "mean_absolute_difference_as_percent_of_the_mean_size": 7.5, "mean_absolute_difference_in_changes_between_members_as_percent_of_their_mean_size": 33.0}}}]}